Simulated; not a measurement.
{"formula": "ZnCr2O4", "space_group": "Fd-3m", "property": "the elastic constants, and the bulk, shear and Young's moduli", "method": {"name": "small strains, starting from the crystal as relaxed in r²SCAN+rVV10", "program": "our DFT code", "run_in": "r²SCAN+rVV10", "as_run": ["Our DFT code strained the relaxed crystal, in r²SCAN+rVV10."], "in_general": "The cell is strained slightly along each independent direction, its atoms are relaxed, and the elastic constants are read from the stresses, in the ground state's own method and magnetic order. The moduli are Hill's means for a dense polycrystal at 0 K. They say how a perfect crystal gives at first, and nothing of when it yields or breaks. Our DFT code, VASP or ABINIT gives the forces and stresses, and our own scripts fit the constants to them. Outside our DFT code they also relax the atoms, and they correct VASP's stress for its cutoff."}, "notes": ["Our DFT code strained the relaxed crystal, in r²SCAN+rVV10."], "values": {"bulk_modulus_in_GPa": 205, "shear_modulus_in_GPa": 75, "Young's_modulus_in_GPa": 200}, "structure": {"origin_choice": 2, "cell": {"a": 8.294}, "sites": [["Zn", "8a", 0.125, 0.125, 0.125], ["Cr", "16d", 0.5, 0.5, 0.5], ["O", "32e", 0.261, 0.261, 0.261]], "relaxed_in": "r²SCAN+rVV10", "starting_structure": "a measured one from the Crystallography Open Database"}, "notes_on_the_results": {"notes": ["Elastic constants in GPa (atoms relaxed under strains of about 1%, averaged over magnetic domains): C₁₁ = 282, C₁₂ = 167, C₄₄ = 88.7.", "A polycrystal, by Hill's mean: bulk modulus 205 GPa, shear modulus 74.7 GPa, Young's modulus 200 GPa, Poisson's ratio 0.34."]}, "run_times": {"this_calculation": ["Our DFT code, r²SCAN+rVV10 relaxation in a fixed cell for the elastic constants, 5 runs (28 atoms, 64 k-points, spin-polarised): from 28 s (1 step) to 5.1 min (6 steps) on 16 vCPUs (Intel Xeon), summing to 14 min."]}}